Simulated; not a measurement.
{"formula": "Ni2V2O7", "space_group": "P2_1/c", "property": "magnetic ground state among collinear orders", "method": {"name": "r²SCAN+U (U = 2.4 eV on Ni and 1 eV on V)", "program": "dft", "known_error": "On oxides and halides with a U in our tests, it told rightly whether a magnet has a net moment or is an antiferromagnet in 158 of 184, missed measured ordered moments by 0.3 μB on average, and gave an order to 10 of 11 that really have none."}, "notes": ["The moments are spins alone, and a site's is that within a sphere whose radius is about 0.4 of its atom's shortest bond.", "A label such as Ni1 counts that element's sites, in the structure's order.", "In our tests on oxides of divalent Mn or Ni, the gap in r²SCAN with a U was mostly too narrow, by up to 1.8 eV."], "caution": "Some of these results are doubtful; see the notes after them.", "values": {"magnetic_order": "antiferromagnetic", "kind_of_order_is_decided_in_this_method": false, "net_moment_μB_per_formula_unit": 0.0, "site_moments_μB": {"Ni1": [1.68, -1.68], "Ni2": [1.69, -1.69], "O4": [0.04, -0.04]}, "list_of_orders": [{"order": "the ground state's order (spins opposed in all of the Ni1–Ni1 pairs at 2.94 Å, all of the Ni1–Ni2 pairs at 3.01 Å and none at 3.05 Å)", "energy_meV_per_magnetic_atom": -2.8}, {"order": "spins opposed in all of the Ni1–Ni1 pairs at 2.94 Å, half of the Ni1–Ni2 pairs at 3.01 Å, half at 3.05 Å and all of the Ni1–Ni1 pairs at 5.14 Å", "energy_meV_per_magnetic_atom": -2.4}, {"order": "spins opposed in all of the Ni1–Ni1 pairs at 2.94 Å, 3/4 of the Ni1–Ni2 pairs at 3.01 Å and 1/4 at 3.05 Å", "energy_meV_per_magnetic_atom": -2.3}, {"order": "parallel spins", "energy_meV_per_magnetic_atom": 0}]}, "structure": {"cell": {"a": 6.533, "b": 8.295, "c": 9.36, "beta": 99.97}, "sites": [["Ni", "4e", 0.1464, 0.1215, 0.4633], ["Ni", "4e", 0.3035, 0.1127, 0.1792], ["V", "4e", 0.1942, 0.0191, 0.8128], ["V", "4e", 0.3621, 0.7404, 0.0314], ["O", "4e", 0.0282, 0.0836, 0.2477], ["O", "4e", 0.1466, 0.6206, 0.9932], ["O", "4e", 0.1692, 0.1308, 0.9599], ["O", "4e", 0.2558, 0.1416, 0.6813], ["O", "4e", 0.3207, 0.6257, 0.6519], ["O", "4e", 0.3962, 0.6305, 0.3762], ["O", "4e", 0.4272, 0.1261, 0.3949]], "relaxed_in": "r²SCAN+U (U = 2.4 eV on Ni and 1 eV on V)", "starting_structure": "a measured one from the Crystallography Open Database"}, "ground_state": {"method": "r²SCAN+U", "program": "dft", "energy_above_hull_meV_per_atom": 0}, "notes_on_the_results": {"notes": ["By their coarse meshes of k-points, the list's energies can be several meV off.", "The magnetic order is undecided, since the lowest states are too close to rank with confidence. One of them has a net moment of 2.0 μB per formula unit, and the values are for another. Spins are opposed in all of the Ni1–Ni1 pairs at 2.94 Å and in all of the Ni1–Ni2 pairs at 3.01 Å.", "This is the lowest state found from 54 collinear starts. The list's distances and energies, per Ni, are from rougher runs with fewer k-points, on the structure relaxed from parallel spins. With the full k-points, and relaxed only where that promised a gain, this state lies 2.8 meV per Ni below parallel spins. The list leaves out further states, from −2.1 up."]}}